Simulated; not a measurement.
{"subject": "Diffusion of one Sn adatom at a B step (with a triangular microfacet) of Ir(111)", "series": ["Adatoms at a B step (with a triangular microfacet) of Ir(111), in which the adatom changes", "Sn adatoms at a B step (with a triangular microfacet) of metals' close-packed faces, in which the substrate's metal changes"], "substrate": "The cell has Ir₉₆ and one adatom, in 10.84 × 12.72 Å at 90°, and is 24.9 Å high. It was cut from the fcc crystal (a = 3.834 Å in r²SCAN+rVV10), with close-packed rows along x, and its lowest 48 atoms are held. The slab is the vicinal (3 3 2) face, whose straight steps have no kinks and lie only five or six rows apart. The clean slab was relaxed in each semilocal method, also from one random shake, which found nothing lower by over 0.02 eV. No other reconstruction was tried, whatever the real face does.", "method": {"r²SCAN+rVV10": "Plane-wave PAW in the DFT code, with a cutoff of 570 eV (the middle of a smooth one), 3 × 3 k-points centred on Γ, Gaussian smearing of 0.15 eV extrapolated to zero, and a dipole correction. Sites and saddles were run without spin, unless a test of each found a lower magnetic state. Each site and saddle is converged to 0.03 eV/Å on DFT's own forces, and each saddle's DFT curvature along its path is negative or nearly zero, unless a doubt says otherwise. Forces had an SCF tolerance of 1e-6 eV an atom, which is looser than the default. Each energy had the default, and the program's search for lower electronic states.", "PBEsol": "Converged in the same way at its own lattice constant (-0.1%), with a cutoff of 420 eV. Its points began at r²SCAN+rVV10's, and it had no search of its own for other sites or paths.", "RPBE": "Converged in the same way at its own lattice constant (+1.4%), with a cutoff of 420 eV. Its points began at r²SCAN+rVV10's, and it had no search of its own for other sites or paths.", "search": "The learned potential PET-MAD-S v1.6.0 and then PET-OMAD-S v1.0.0, corrected to this case's 33 r²SCAN+rVV10 points, proposed the structures. From 19 unlike places it found 8 sites and traced 3 paths between sites, and 3 exchanges with one surface atom, of which DFT followed the lowest if it came within about 0.6 eV of the hops. Every energy here is DFT's, but which sites a saddle joins, and the stability of each point in other directions, rest on that corrected potential. An exchange that DFT didn't follow can still end far below the adatom's lowest site.", "left_out": "The energies have no zero-point or thermal part, and no spin–orbit coupling. The cell is neutral, and the surface has no defects but those named."}, "known_errors": ["Against 5 measured barriers along steps, r²SCAN+rVV10's median error is 35% (0.27 eV), and against 10 measured Ehrlich–Schwoebel barriers it is 0.15 eV (120% of their mean size), with 0.68 eV the worst. PBEsol's are 39% and 136%, and RPBE's 30% and 98%. Always guessing the median measured value would err by 18% and 0.05 eV (44%), so both miss our marks. It was noticed afterwards that one measured descent probably counts from a trap at the step's brink. Counted so, r²SCAN+rVV10's median error falls to 0.10 eV (85%), which still misses. Real steps have kinks, at which descent can be easier. On flat faces, mostly of metals, r²SCAN+rVV10's barriers have a median error of 26% against 87 measurements, which misses our mark of 20%.", "Against 26 measured adsorption energies of metal atoms, nearly all on metals, r²SCAN+rVV10's median error is 26% (0.53 eV; always guessing the measured median gives 15%), and it binds too strongly in 21. That misses our mark of 10%.", "A harder search from other starts, begun on another potential, was made for 7 random cases of this sort (1 slower one had not ended, and may do worse). It changed none of 27 barriers by over 0.03 eV, and 1 more had a value in only one of the searches. Rearranged structures are only met by chance, and it met one over 0.1 eV below the usual search's lowest in none of those cases.", "In 4 random cases at steps, one more layer with a finer k-mesh and more vacuum changed barriers by a mean of 0.02 eV (4% of their mean size) and at most 0.05 eV, and adsorption energies by a mean of 0.01 eV (1% or less of their mean size) and at most 0.01 eV. It changed one case's Ehrlich–Schwoebel barriers by more, from +0.09 to -0.06 eV by a hop, and from -0.07 to -0.16 by exchange. Wider terraces weren't tried. "], "meanings": "An adsorption energy is from the clean slab and the free atom, and is negative where the atom binds. The terrace's hop runs along the step, between the first and second rows behind the edge's own. A barrier for descending counts from the lowest site at the brink, or from the terrace's if the brink has none. An Ehrlich–Schwoebel barrier is the descent's saddle less that of the terrace's hop. In an exchange the adatom takes the place of an atom of the edge, and pushes it out to the step's foot. Exchange on the terrace and along the foot isn't covered, though on some (100) faces it is the terrace's easier move.", "doubts": ["Some of these results are doubtful; see the notes after them."], "energies_eV": {"barrier for hopping on the terrace": {"r²SCAN+rVV10": 0.155, "PBEsol": 0.141, "RPBE": 0.122}, "barrier for hopping along the step's foot": {"r²SCAN+rVV10": 0.463, "PBEsol": 0.472, "RPBE": 0.369}, "barrier for descending by a hop": {"r²SCAN+rVV10": 0.422, "PBEsol": 0.431, "RPBE": 0.381}, "Ehrlich–Schwoebel barrier, by a hop": {"r²SCAN+rVV10": 0.198, "PBEsol": 0.189, "RPBE": 0.163}, "energy at the step's foot, from the terrace": {"r²SCAN+rVV10": -0.792, "PBEsol": -0.82, "RPBE": -0.571}, "adsorption energy at the step's foot": {"r²SCAN+rVV10": -5.786, "PBEsol": -5.842, "RPBE": -4.705}}, "agreement_between_methods": ["The barrier for hopping along the step's foot spans 0.103 eV among these 3 methods, or 24% of their mean size.", "The adsorption energy at the step's foot spans 1.137 eV among these 3 methods, or 21% of their mean size.", "They agree on the sign of each energy that more than one of them gives."], "rates_per_second": {"about": "At 25, 100, 250 and 400 °C, for crossing one copy of that saddle from the site that its barrier counts from, by transition-state theory with no tunnelling or recrossing. Every method takes r²SCAN+rVV10's prefactors, which treat the adatom alone, on a held slab, as a quantum harmonic oscillator. The prefactors haven't been checked against measurements, and an error of 0.1 eV in a barrier changes a rate 49-fold at 25 °C and 5.6-fold at 400 °C.", "hopping on the terrace": {"prefactor": "1.5e12, 1.5e12, 1.5e12, 1.5e12 (from vibrations of 2.0, 2.1 and 4.9 THz at the site, and 2.7 and 5.1 THz across the saddle)", "note": "The barrier is under 3 kT from 250 °C in RPBE, and from 400 °C in r²SCAN+rVV10 and PBEsol. The motion is then no longer by separate hops, and the rate is only a scale.", "r²SCAN+rVV10": "3.6e9, 1.2e10, 4.8e10, 1.0e11", "PBEsol": "6.2e9, 1.9e10, 6.5e10, 1.3e11", "RPBE": "1.3e10, 3.4e10, 1.0e11, 1.8e11", "fastest_over_slowest": "3.6, 2.8, 2.1, 1.8"}, "hopping along the step's foot": {"prefactor": "1.6e12, 1.6e12, 1.6e12, 1.6e12 (from vibrations of 2.1, 3.2 and 4.2 THz at the site, and 4.0 and 4.6 THz across the saddle)", "r²SCAN+rVV10": "2.3e4, 8.7e5, 5.4e7, 5.3e8", "PBEsol": "1.6e4, 6.6e5, 4.4e7, 4.6e8", "RPBE": "9.0e5, 1.6e7, 4.3e8, 2.7e9", "fastest_over_slowest": "55, 25, 9.8, 5.9"}, "descending by a hop": {"prefactor": "1.5e12, 1.5e12, 1.5e12, 1.5e12 (from vibrations of 2.1, 2.1 and 5.0 THz at the site, and 3.0 and 5.1 THz across the saddle)", "r²SCAN+rVV10": "1.1e5, 2.9e6, 1.3e8, 1.0e9", "PBEsol": "7.5e4, 2.2e6, 1.0e8, 8.6e8", "RPBE": "5.3e5, 1.0e7, 3.1e8, 2.0e9", "fastest_over_slowest": "7, 4.7, 3, 2.4"}}, "sites_and_saddles_in_r²SCAN+rVV10": {"terrace site": {"nearest_neighbours_A": "2 Ir at 2.69, 1 Ir at 2.70", "distance_beyond_the_edge's_row_A": -3.82, "height_over_the_edge's_row_A": 2.25, "most_displaced_atom_of_the_slab": "Ir, by 0.09 Å", "adatom's_Bader_charge_e": 0.68, "adatom's_Hirshfeld_moment_muB": 0.0, "change_in_the_work_function_eV": -0.26, "atoms_around_the_adatom_A": "Sn 0.00 0.00 0.00; Ir -1.41 -0.39 -2.26; Ir 1.41 -0.39 -2.26; Ir 0.00 1.97 -1.84; Ir 0.00 -2.69 -2.70; Ir -2.72 1.94 -1.91; Ir 2.72 1.94 -1.91"}, "saddle on the terrace": {"energy_over_the_terrace_site_eV": 0.155, "nearest_neighbours_A": "2 Ir at 2.62", "distance_beyond_the_edge's_row_A": -3.4, "height_over_the_edge's_row_A": 2.3, "most_displaced_atom_of_the_slab": "Ir, by 0.08 Å", "adatom's_Bader_charge_e": 0.68, "adatom's_Hirshfeld_moment_muB": 0.0, "change_in_the_work_function_eV": -0.3, "adatom's_rough_share_of_the_motion_along_the_path": 0.98, "atoms_around_the_adatom_A": "Sn 0.00 0.00 0.00; Ir -0.69 -0.80 -2.40; Ir 0.72 1.57 -1.97; Ir -2.02 1.53 -2.00; Ir 2.08 -0.77 -2.39; Ir -0.66 3.77 -1.67"}, "site at the brink": {"energy_over_the_terrace_site_eV": -0.069, "nearest_neighbours_A": "1 Ir at 2.67, 2 Ir at 2.69", "distance_beyond_the_edge's_row_A": -0.65, "height_over_the_edge's_row_A": 2.23, "most_displaced_atom_of_the_slab": "Ir, by 0.06 Å", "adatom's_Bader_charge_e": 0.61, "adatom's_Hirshfeld_moment_muB": 0.0, "change_in_the_work_function_eV": -0.23, "atoms_around_the_adatom_A": "Sn 0.00 0.00 0.00; Ir 0.00 -1.22 -2.38; Ir -1.39 1.05 -2.06; Ir 1.39 1.05 -2.06; Ir -2.74 -1.21 -2.44; Ir 2.74 -1.21 -2.44"}, "saddle of the descent by a hop": {"energy_over_the_terrace_site_eV": 0.353, "nearest_neighbours_A": "2 Ir at 2.57", "distance_beyond_the_edge's_row_A": 1.21, "height_over_the_edge's_row_A": 1.79, "most_displaced_atom_of_the_slab": "Ir, by 0.12 Å", "adatom's_Bader_charge_e": 0.62, "adatom's_Hirshfeld_moment_muB": 0.0, "change_in_the_work_function_eV": -0.29, "adatom's_rough_share_of_the_motion_along_the_path": 1.0, "atoms_around_the_adatom_A": "Sn 0.00 0.00 0.00; Ir -1.47 -0.85 -1.93; Ir 1.47 -0.85 -1.93; Ir 0.00 0.43 -3.83; Ir 0.00 -3.09 -2.33; Ir 4.07 -0.88 -1.98; Ir -4.07 -0.88 -1.98"}, "site at the step's foot": {"energy_over_the_terrace_site_eV": -0.792, "nearest_neighbours_A": "1 Ir at 2.74, 2 Ir at 2.79, 2 Ir at 2.80", "distance_beyond_the_edge's_row_A": 2.45, "height_over_the_edge's_row_A": 0.16, "most_displaced_atom_of_the_slab": "Ir, by 0.10 Å", "adatom's_Bader_charge_e": 0.65, "adatom's_Hirshfeld_moment_muB": 0.0, "change_in_the_work_function_eV": -0.09, "atoms_around_the_adatom_A": "Sn 0.00 0.00 0.00; Ir 0.00 -1.10 -2.51; Ir -1.37 -2.37 -0.56; Ir 1.37 -2.37 -0.56; Ir -1.37 1.24 -2.09; Ir 1.37 1.24 -2.09; Ir -2.73 -1.06 -2.43; Ir 2.73 -1.06 -2.43; Ir 0.00 3.54 -1.73"}, "saddle along the step's foot": {"energy_over_the_terrace_site_eV": -0.329, "nearest_neighbours_A": "1 Ir at 2.57, 1 Ir at 2.58", "distance_beyond_the_edge's_row_A": 2.5, "height_over_the_edge's_row_A": 0.3, "most_displaced_atom_of_the_slab": "Ir, by 0.09 Å", "adatom's_Bader_charge_e": 0.73, "adatom's_Hirshfeld_moment_muB": 0.0, "change_in_the_work_function_eV": -0.17, "adatom's_rough_share_of_the_motion_along_the_path": 0.99, "atoms_around_the_adatom_A": "Sn 0.00 0.00 0.00; Ir 0.00 -2.48 -0.68; Ir 0.00 1.26 -2.26; Ir 1.36 -1.09 -2.57; Ir -1.36 -1.09 -2.57; Ir 2.73 -2.42 -0.71; Ir -2.73 -2.42 -0.71; Ir 2.73 1.22 -2.28; Ir -2.73 1.22 -2.28"}}, "clean_surface": {"work_function_eV": {"r²SCAN+rVV10": 5.41, "PBEsol": 5.41, "RPBE": 5.15}}, "free_atom": {"moment_muB": {"r²SCAN+rVV10": 2.0, "PBEsol": 2.0, "RPBE": 2.0}, "has_fractional_occupations_in": ["PBEsol"]}, "notes_on_the_results": {"doubts": ["For the terrace site, saddle on the terrace, site at the step's foot, saddle along the step's foot and clean slab, the program warned in r²SCAN+rVV10 that it couldn't rule out a lower magnetic state."]}, "run_times": ["r²SCAN+rVV10 relaxation of a bulk metal in the DFT code (1 atoms): 12 s on 8 vCPUs (AMD EPYC).", "r²SCAN+rVV10 relaxation of a clean slab (96 atoms): 2,454 s on 16 vCPUs (AMD EPYC).", "search for sites and paths on the learned potential PET-MAD-S v1.6.0 (97 atoms): 386 s on 8 vCPUs (AMD EPYC).", "r²SCAN+rVV10 single points that steer the search in the DFT code, 5 runs (97 atoms): 17 to 45 s each on one H100.", "search for sites and paths on the learned potential PET-OMAD-S v1.0.0, corrected to the DFT points so far, 3 runs (97 atoms): 257 to 354 s each on 8 vCPUs (AMD EPYC).", "r²SCAN+rVV10 points that settle a minimum, and its search for lower states, in the DFT code, 3 runs (97 atoms): 104 to 138 s each on one H100.", "r²SCAN+rVV10 points that settle a saddle, and its search for lower states, in the DFT code, 3 runs (97 atoms): 104 to 130 s each on one H100.", "r²SCAN+rVV10 single point of a clean slab, with the search for lower states, in the DFT code (96 atoms): 2,422 s on 16 vCPUs (AMD EPYC).", "r²SCAN+rVV10 states of a free atom in the DFT code (1 atoms): 113 s on 8 vCPUs (AMD EPYC).", "r²SCAN+rVV10 single points for the adatom's vibrations in the DFT code, 6 runs (97 atoms): 31 to 46 s each on one H100.", "PBEsol relaxation of a bulk metal in the DFT code (1 atoms): 8 s on 8 vCPUs (AMD EPYC).", "PBEsol relaxation of a clean slab, 2 runs (96 atoms): 67 to 348 s each on 16 vCPUs (AMD EPYC).", "PBEsol single point of a clean slab, with the search for lower states, in the DFT code (96 atoms): 370 s on 16 vCPUs (AMD EPYC).", "PBEsol states of a free atom in the DFT code (1 atoms): 70 s on 8 vCPUs (AMD EPYC).", "PBEsol points that settle a minimum, and its search for lower states, in the DFT code, 3 runs (97 atoms): 28 to 38 s each on one H100.", "PBEsol points that settle a saddle, and its search for lower states, in the DFT code, 3 runs (97 atoms): 31 to 37 s each on one H100.", "RPBE relaxation of a bulk metal in the DFT code (1 atoms): 9 s on 8 vCPUs (AMD EPYC).", "RPBE relaxation of a clean slab, 2 runs (96 atoms): 52 to 372 s each on 16 vCPUs (AMD EPYC).", "RPBE single point of a clean slab, with the search for lower states, in the DFT code (96 atoms): 360 s on 16 vCPUs (AMD EPYC).", "RPBE states of a free atom in the DFT code (1 atoms): 39 s on 8 vCPUs (AMD EPYC).", "RPBE points that settle a minimum, and its search for lower states, in the DFT code, 3 runs (97 atoms): 30 to 34 s each on one H100.", "RPBE points that settle a saddle, and its search for lower states, in the DFT code, 3 runs (97 atoms): 36 to 42 s each on one H100."]}